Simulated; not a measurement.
{"step": "CCCH2CH2CHO* → CCCH2CH2CO* + H*", "face": "Ir(100)", "about": "Part of a network of reactions for the thermal atomic layer deposition of Ir on itself. The slab was cut from the crystal at rev-vdW-DF2's lattice (a = 3.859 Å), and is 7.7 Å thick, with its lowest 60% of atoms held. In rev-vdW-DF2 its surface energy is 22% above that of the lowest face that was tried, (111). In rev-vdW-DF2's tests of this slab with Cl, CO and an adatom, a finer k-mesh than the energies' moved an energy of adsorption by up to 0.009 eV (0.5%), a wider cell (where the site was the same) by 0.02 eV (0.9%), and more held layers by 0.06 eV (3.3%), where the percentages are of those energies' mean size. This face is as it was cut. A real clean Ir(100) takes on a denser, nearly hexagonal top layer, which many adsorbates undo, and which wasn't calculated.", "method": "Plane-wave PAW DFT in our DFT code. rev-vdW-DF2 made the structures and vibrations, from starts that learned potentials proposed, and r²SCAN+rVV10, optB88-vdW and RPBE are single points on those structures. optB88-vdW is close kin to rev-vdW-DF2, so their agreement shows little, and RPBE has no dispersion, so it binds large fragments too weakly. A star marks what is adsorbed. Each fragment is alone in its cell on a clean face, where a film that grows is crowded and rough. Energies are electronic, with no zero-point energy unless they say so. The slab is Ir80, with its lowest 48 atoms held, in a cell of 1.19 nm² by 25 Å, with a dipole correction. Its k-mesh is 2×2 shifted for structures and 3×3 shifted for energies, which are extrapolated from a Gaussian smearing of 0.2 eV. Each energy had a search for lower electronic states. rev-vdW-DF2's also tested for a magnet, and the other methods have spin only where it found one. Wavenumbers are with the slab held still, so by the reduced mass the stretch of a bond to one of its atoms is too low, by up to about half where that atom is much the lighter. Reactants and products are each at their lowest found, and apart, from runs that aren't among those timed here. Atoms count as bonded within 1.22 times the sum of their covalent radii plus 0.1 Å, and hollows of different stacking aren't told apart.", "search": "The learned potential PET-MAD began 18 scans and 40 guesses with the bonds half made, and refined the lowest, which it also tried at 24 other places. Another learned potential climbed from 32 copies of the lowest tops. DFT tried 3 of the lowest paths, and a lower one may exist. Moves between sites and conformers are taken to be faster than the step. One calculator jumped between all these structures, which is the likely cause of any warning on its trajectory's energy.", "known_errors": ["Against 15 barriers of small molecules on Ru, Rh, Ir and NiAl, derived from measurements (three are those of functionals that match molecular beams, one of them RPBE), the mean absolute error was 0.41 eV (46% of the mean size) in rev-vdW-DF2, 0.50 (55%) in r²SCAN+rVV10, 0.35 (39%) in optB88-vdW and 0.16 (18%) in RPBE. On average rev-vdW-DF2 put the 7 from the gas 0.56 eV (77%) too low, the 5 splittings on the surface 0.29 eV (31%) too low and the 3 recombinations 0.28 eV (22%) too high. In rev-vdW-DF2, 29 differences between them of over 0.2 eV (0.87 on average) were 58% off, and 86% had the right sign. So rev-vdW-DF2 missed our pass mark (0.2 eV and 25%, with differences under 50% off and 85% right in sign). RPBE met it. Trends between faces are barely tested. No measured case had a halogen, a precursor or a large ligand, or was on Mo or a silicide.", "A random 162 steps were searched again on PET-MAD alone, about three times as hard and from another seed. In rev-vdW-DF2 its top was over 0.1 eV lower (about 14% of a typical barrier) in 24, and that much higher in 11. Only 10 of the lower ones were converged saddles that lead to the products, and those were at most 0.5 eV lower.", "As a test of the program alone, VASP made r²SCAN+rVV10 single points on the same structures for 1099 steps of smaller fragments without spin. Its barriers differed from our DFT code's by a mean 0.004 eV (0.6% of their mean size), and by at most 0.03."], "outcome": "The top is a saddle that was converged on DFT's forces, with a negative curvature along its mode. DFT relaxations from its two sides gave the structures before and after it. Those could stop at 0.05 eV/Å, so either may be a shelf and no true minimum.", "top_above_the_reactants_eV": {"rev-vdW-DF2": 0.01, "r²SCAN+rVV10": 0.0, "optB88-vdW": 0.02, "RPBE": 0.01, "range": "0.02 eV, of values near zero (0.02 eV without RPBE)"}, "reaction_energy_eV": {"rev-vdW-DF2": -0.76, "r²SCAN+rVV10": -0.82, "optB88-vdW": -0.73, "RPBE": -0.74, "range": "0.09 eV, 12% of their mean size (0.09 eV without RPBE)", "signs": "agree"}, "rates": {"about": "By transition-state theory, at kT/h over the highest in free energy of the top and the two sides, with no tunnelling, diffusion or count of equivalent paths. Where two fragments meet, a constant is per site, and is to be multiplied by both coverages. The adsorbate's atoms vibrate harmonically on a rigid slab, with imaginary modes and those under 50 cm⁻¹ raised to that, which understates the entropy of what is loosely bound.", "°C": [200, 300, 400], "forward": {"rev-vdW-DF2_zero_point_change_to_the_top_eV": -0.06, "rev-vdW-DF2_prefactor_over_the_top_at_300_°C_per_s": "6.0e+12", "log10_rate_constant_per_s": {"rev-vdW-DF2": [13.0, 13.1, 13.1], "r²SCAN+rVV10": [13.0, 13.1, 13.1], "optB88-vdW": [13.0, 13.1, 13.1], "RPBE": [13.0, 13.1, 13.1], "range": [0.0, 0.0, 0.0], "range_without_RPBE": [0.0, 0.0, 0.0]}}, "backward": {"rev-vdW-DF2_zero_point_change_to_the_top_eV": 0.02, "rev-vdW-DF2_prefactor_over_the_top_at_300_°C_per_s": "4.7e+12", "log10_rate_constant_per_s": {"rev-vdW-DF2": [4.0, 5.6, 6.8], "r²SCAN+rVV10": [3.4, 5.1, 6.3], "optB88-vdW": [4.3, 5.9, 6.9], "RPBE": [4.2, 5.8, 6.9], "range": [0.9, 0.8, 0.6], "range_without_RPBE": [0.9, 0.8, 0.6]}}}, "in_rev-vdW-DF2": {"apart": {"CCCH2CH2CHO*": "C to 2 Ir (×3); H to 1 Ir; O to 2 Ir", "CCCH2CH2CO*": "C to 2 Ir (×3); O to 2 Ir", "H*": "H to 2 Ir"}, "along_the_path": {"before": {"eV_against_the_top_on_the_structures_mesh": -0.01, "parting_C9–H10_Å": 1.25, "bonded": "C to 2 Ir (×3); H to 1 Ir; O to 2 Ir"}, "top": {"eV_against_the_top_on_the_structures_mesh": 0.0, "parting_C9–H10_Å": 1.39, "bonded": "C to 2 Ir (×3); H to 1 Ir; O to 2 Ir"}, "after": {"eV_against_the_top_on_the_structures_mesh": -0.79, "parting_C9–H10_Å": 2.9, "bonded": "C to 2 Ir (×3); H to 2 Ir; O to 2 Ir"}}, "at_the_top": {"bonds_to_the_slab_Å": {"C1–Ir(s)": [1.99, 2.01], "C2–Ir(s)": [2.09, 2.12], "C9–Ir(s)": [2.08, 2.31], "H10–Ir(s)": [1.7], "O11–Ir(s)": [2.15, 2.19]}, "own_bonds_Å": {"C1–C2": 1.41, "C2–C3": 1.51, "C3–C6": 1.54, "C6–C9": 1.54, "C9–H10": 1.39, "C9–O11": 1.4}, "bader_charge_e": -0.89, "bader_charges_e": {"C1": -0.31, "C2": -0.23, "C3": 0.07, "C6": 0.06, "C9": 0.33, "O11": -0.94}, "work_function_eV": {"clean": 5.81, "with_it": 5.02}, "d_band_centre_of_the_bonded_atoms_when_clean_eV": -2.02, "largest_move_of_a_slab_atom_Å": 0.13, "wavenumbers_cm-1": "288i 171 197 262 280 282 339 382 395 421 485 567 584 631 752 784 854 928 962 995 1032 1134 1177 1269 1280 1314 1413 1416 1842 2930 2943 2974 2992", "structure_Å": "C1 0.00 0.00 1.20; C2 -1.36 0.00 1.60; C3 -2.10 -0.23 2.89; H4 -1.48 0.05 3.76; H5 -2.99 0.42 2.90; C6 -2.53 -1.70 2.97; H7 -1.66 -2.35 3.19; H8 -3.27 -1.86 3.77; C9 -3.05 -2.19 1.61; H10 -4.34 -1.68 1.74; O11 -3.19 -3.58 1.58; Ir(s) 0.92 -1.39 0.09; Ir(s) 0.96 1.35 0.09; Ir(s) -1.82 -1.44 0.11; Ir(s) -1.82 1.33 0.06; Ir(s) -4.58 -1.37 0.09; Ir(s) -4.58 -4.16 0.05; Ir(s) -1.74 -4.15 0.04"}}, "run_times": ["a search for a fragment's poses with the learned potential PET-MAD (91 atoms): 646 s on 16 vCPUs (Intel Xeon).", "a search for a step's saddles with the learned potential PET-MAD (91 atoms): 1,179 s on 16 vCPUs (Intel Xeon).", "rev-vdW-DF2 search for a saddle and its ends in our DFT code, with the learned potential PET-MAD choosing the steps (91 atoms): 960 s on 16 vCPUs (Intel Xeon).", "rev-vdW-DF2 relaxation of a slab in our DFT code (80 atoms): 58 s on 16 vCPUs (Intel Xeon).", "rev-vdW-DF2 single point on a slab in our DFT code, with a search for lower electronic states, 3 runs (80 to 91 atoms): 29 to 1,152 s each on 16 vCPUs (AMD EPYC, Intel Xeon).", "r²SCAN+rVV10 single point on a slab in our DFT code, with a search for lower electronic states, 2 runs (80 to 91 atoms): 193 to 231 s each on 16 vCPUs (AMD EPYC).", "optB88-vdW single point on a slab in our DFT code, with a search for lower electronic states, 2 runs (80 to 91 atoms): 49 to 135 s each on 16 vCPUs (AMD EPYC, Intel Xeon).", "RPBE single point on a slab in our DFT code, with a search for lower electronic states, 2 runs (80 to 91 atoms): 56 to 105 s each on 16 vCPUs (AMD EPYC, Intel Xeon).", "searches for saddles and their ends with a learned potential, and not DFT (91 atoms): 26 s on one shared H100.", "rev-vdW-DF2 force constants of an adsorbate by finite differences in our DFT code, 2 runs (91 atoms): 656 to 1,140 s each on 16 vCPUs (AMD EPYC, Intel Xeon)."]}